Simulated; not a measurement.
{"material": "amorphous Si₃₃Se₅₇Te₁₀", "family": "infrared chalcogenide glasses", "design": {"base": "Se", "second": "Si", "second_percent": 33, "third": "Te", "third_percent": 10, "fourth": null, "fourth_percent": 0}, "nominal_atomic_percent": {"Se": 57.0, "Si": 33.0, "Te": 10.0}, "method": "One cell of this glass, which learned potentials quenched from the melt and DFT then relaxed. One cell's values scatter about the glass's. The melts were cooled under a load, which was chosen to bring six trial glasses near their measured densities. So fast a quench leaves more disorder than a real glass has, and the composition may really crystallise or unmix. VASP then calculated the cells in r²SCAN+rVV10 at one k-point, without spin. A cell counts as relaxed if no force is over 0.15 eV/Å. A learned potential proposes how the ions follow a strain or a field, and directions in which it slides are pinned. That can leave one cell's modulus a fifth too high. The moduli are Voigt's averages, an upper bound. Neighbours are counted within 0.4 Å of the sum of their covalent radii but not across four-membered rings, and their means are over the atoms. The mean bond length averages each kind of bond's median. The formation energy is from the elements' crystals and molecules, whose runs had their own cutoff and k-meshes, with no correction. The electrons' responses are plain r²SCAN's. The spectrum is of independent electrons on a finer mesh, with the empty bands raised by HSE06's shift. Tauc's line is fitted where α is 100,000 to 400,000 per cm. The index is at 1550 nm, from that spectrum alone. The index leaves out the defects' absorption, below the Tauc gap or under 0.25 eV in r²SCAN. A nearly gapless cell's index can be a fifth from the others'.", "check_against_measurements": {"summary": "Against measurements on chalcogenide films and glasses, this method's mean error, and its root-mean-square error in a change, were: density 3% low and 4% (32 cases, and 1 with no value); Young's modulus 14% low and 20% (32 cases); index 7% high and 11% (18 cases); dielectric constant κ 4% high and 24% (8 cases, and 2 with no value); Tauc gap 22% low and 29% (27 cases). Over amorphous materials of all sorts, they were 1% high and 2% for 50 bond lengths, and 1% high and 13% for 53 coordination numbers. Between like materials the Tauc gap did no better than predicting no change. There were too few cases to judge dielectric constant κ. No formation energy or thermal conductivity was compared.", "properties": {"density": {"bar": "met", "least_change_taken_as_resolved": "10%"}, "Young's modulus": {"bar": "missed, with an error in a change of 20%, against a bar of 13% and 44% for predicting no change", "least_change_taken_as_resolved": "22%"}, "refractive index": {"bar": "missed, with an error in a change of 11%, against a bar of 3.5% and 22% for predicting no change", "least_change_taken_as_resolved": "13%"}, "mean bond length": {"bar": "missed, with an error in a change of 2.7% among films, against a bar of 2% and 22% for predicting no change", "least_change_taken_as_resolved": "4%"}, "mean coordination number": {"bar": "missed, with an error in a change of 13% (15% among films), against a bar of 10% and 69% for predicting no change", "least_change_taken_as_resolved": "17%"}}, "failed": {"Tauc gap, between like materials": "an error in a change of 29%, against a bar of 9% and 24% for predicting no change"}}, "atoms_in_the_cell": {"Se": 57, "Si": 33, "Te": 10}, "density_g_per_cm3": 3.411, "youngs_modulus_gpa": 15.291, "mean_coordination": 2.66, "mean_bond_length_angstrom": 2.329, "formation_energy_ev_per_atom": -0.329, "static_dielectric_constant": 6.121, "refractive_index": 2.183, "tauc_gap_ev": 2.298, "bulk_modulus_gpa": 11.779, "shear_modulus_gpa": 5.956, "electronic_dielectric_constant": 4.834, "hse06_gap_between_levels_at_gamma_ev": 1.206, "failures": [], "structure_from_the_learned_potential": {"cubic_cell_side_angstrom": 14.75, "positions_angstrom": {"Se": [[5.921, 3.48, 13.303], [6.752, 8.033, 13.028], [1.498, 0.07, 1.642], [8.703, 12.103, 1.206], [3.191, 6.937, 7.493], [12.466, 3.971, 7.54], [4.378, 6.435, 4.251], [11.214, 13.126, 7.311], [6.018, 12.55, 3.764], [7.535, 5.65, 6.277], [6.367, 7.597, 9.405], [9.172, 10.487, 4.452], [5.343, 11.72, 13.073], [7.281, 12.22, 7.414], [9.265, 9.079, 7.721], [12.925, 5.302, 2.515], [13.308, 0.693, 9.51], [5.818, 9.415, 1.417], [3.632, 2.029, 4.23], [7.641, 6.976, 2.997], [7.16, 3.386, 9.821], [13.308, 7.163, 14.146], [0.013, 7.355, 8.745], [3.13, 8.83, 13.924], [9.449, 14.207, 3.94], [1.242, 3.687, 1.461], [14.529, 9.838, 11.639], [8.473, 0.784, 12.335], [6.042, 3.421, 2.756], [13.017, 1.74, 2.77], [13.895, 8.14, 4.894], [0.833, 3.567, 9.326], [2.172, 13.606, 12.992], [10.722, 6.849, 5.326], [11.102, 8.526, 2.229], [13.597, 0.604, 13.77], [10.43, 0.751, 0.501], [3.344, 12.13, 1.243], [11.305, 12.973, 10.879], [0.831, 4.571, 5.155], [0.639, 1.03, 6.441], [3.766, 6.074, 11.24], [11.747, 7.808, 10.806], [9.39, 0.921, 8.674], [5.128, 0.344, 11.054], [3.909, 13.722, 6.487], [4.703, 5.81, 0.555], [12.918, 10.37, 8.235], [1.559, 6.953, 2.132], [12.69, 3.807, 11.394], [1.884, 14.647, 9.618], [9.306, 10.521, 9.597], [11.538, 10.211, 13.854], [12.372, 12.931, 1.891], [3.857, 2.626, 7.879], [3.052, 9.531, 9.878], [5.92, 9.213, 5.904]], "Si": [[5.99, 6.574, 11.411], [13.36, 2.969, 9.375], [12.766, 8.75, 12.6], [12.584, 0.285, 1.065], [6.301, 1.291, 12.795], [11.205, 11.624, 9.039], [10.213, 13.685, 1.853], [5.116, 7.915, 14.592], [11.262, 14.482, 9.145], [4.373, 10.516, 0.032], [12.677, 8.965, 0.643], [0.644, 8.721, 3.251], [8.257, 12.324, 3.438], [1.786, 1.796, 8.28], [8.999, 5.623, 4.494], [6.366, 7.182, 5.049], [2.918, 0.6, 11.516], [4.227, 13.292, 14.248], [4.091, 7.549, 9.496], [12.269, 7.171, 3.629], [1.067, 0.609, 14.22], [13.497, 8.882, 9.846], [1.812, 8.648, 8.151], [0.42, 5.196, 2.973], [10.492, 3.933, 10.809], [5.669, 5.617, 2.591], [0.52, 1.885, 2.661], [7.919, 10.305, 6.333], [7.176, 4.611, 11.737], [1.438, 2.382, 4.756], [4.43, 1.181, 6.192], [8.965, 2.155, 10.528], [6.105, 13.45, 5.865]], "Te": [[2.613, 9.834, 4.379], [9.44, 5.297, 12.625], [6.894, 1.101, 5.928], [8.109, 3.657, 1.225], [5.529, 0.471, 0.311], [10.344, 5.04, 8.537], [14.64, 10.305, 1.48], [1.294, 10.619, 6.626], [2.153, 2.517, 12.962], [9.772, 3.522, 3.431]]}}, "structure_relaxed_by_dft": {"cubic_cell_side_angstrom": 14.833, "positions_angstrom": {"Se": [[5.858, 3.528, 13.364], [6.709, 7.946, 13.324], [1.457, 0.189, 1.514], [8.865, 11.906, 1.278], [3.245, 6.974, 7.636], [12.714, 4.567, 7.865], [4.665, 6.05, 4.571], [11.211, 13.209, 7.282], [6.086, 12.533, 3.69], [8.07, 6.464, 6.372], [6.324, 7.76, 9.654], [9.21, 10.466, 4.64], [5.196, 11.745, 13.075], [7.202, 12.315, 7.388], [9.034, 9.109, 7.958], [13.014, 5.49, 2.69], [13.312, 0.817, 9.067], [5.605, 9.503, 1.453], [3.632, 2.1, 4.01], [7.47, 7.195, 2.788], [7.295, 3.495, 9.867], [13.282, 7.089, 14.256], [14.825, 7.469, 8.721], [3.049, 8.78, 13.987], [9.506, 14.165, 3.901], [1.158, 3.799, 1.389], [14.466, 9.819, 11.736], [8.318, 0.735, 12.4], [6.518, 3.418, 2.65], [12.964, 1.834, 2.53], [14.324, 8.408, 4.884], [0.847, 3.601, 9.225], [2.103, 13.755, 12.912], [11.497, 7.058, 5.92], [11.233, 8.543, 2.46], [13.589, 0.489, 13.735], [10.403, 0.486, 0.355], [3.16, 12.221, 1.111], [11.524, 13.131, 10.844], [0.937, 4.598, 5.114], [0.709, 1.028, 6.286], [3.763, 6.081, 11.396], [11.768, 7.763, 10.824], [9.282, 0.783, 8.784], [5.03, 0.499, 10.995], [3.845, 13.838, 6.252], [4.582, 5.758, 0.728], [12.96, 10.434, 8.267], [1.662, 6.998, 2.122], [12.702, 3.595, 11.511], [1.847, 14.769, 9.502], [9.325, 10.758, 9.657], [11.497, 10.076, 14.003], [12.511, 12.988, 1.902], [3.871, 2.645, 7.696], [2.948, 9.553, 10.041], [5.829, 9.294, 5.824]], "Si": [[5.982, 6.612, 11.593], [13.42, 3.07, 9.386], [12.732, 8.661, 12.691], [12.578, 0.216, 0.954], [6.165, 1.364, 12.806], [11.261, 11.734, 9.037], [10.296, 13.588, 1.841], [4.986, 7.851, 14.821], [11.28, 14.593, 9.091], [4.22, 10.544, 14.806], [12.678, 8.884, 0.738], [0.814, 8.865, 3.123], [8.34, 12.234, 3.488], [1.803, 1.831, 8.148], [9.731, 6.031, 4.666], [6.554, 7.299, 4.936], [2.814, 0.668, 11.43], [4.107, 13.346, 14.218], [4.053, 7.596, 9.678], [12.533, 7.353, 3.959], [0.967, 0.636, 14.168], [13.497, 8.922, 9.877], [1.856, 8.708, 8.195], [0.428, 5.308, 2.973], [10.518, 3.825, 10.915], [5.85, 5.619, 2.657], [0.401, 1.978, 2.521], [7.788, 10.307, 6.422], [7.195, 4.638, 11.854], [1.443, 2.419, 4.603], [4.42, 1.21, 5.966], [8.96, 2.08, 10.628], [6.069, 13.487, 5.775]], "Te": [[2.821, 9.918, 4.254], [9.481, 5.177, 12.778], [6.898, 1.049, 5.772], [9.053, 3.451, 2.354], [5.364, 0.483, 0.208], [10.234, 4.689, 8.536], [14.704, 10.303, 1.305], [1.677, 10.706, 6.605], [1.949, 2.559, 12.854], [9.975, 3.437, 4.927]]}}, "run_times": ["melt and quench on a learned NEP in LAMMPS, and an anneal on PET-MAD-S 1.6, 6 runs (100 atoms): 914 to 1,064 s each on 4 vCPUs (AMD EPYC).", "r²SCAN+rVV10 relaxation in VASP, 6 runs (100 atoms): 555 to 4,322 s each on 16 vCPUs (AMD EPYC, Intel Xeon).", "r²SCAN response to a field in VASP, 4 runs (100 atoms): 977 to 2,390 s each on 16 vCPUs (AMD EPYC, Intel Xeon).", "r²SCAN+rVV10 force constants in VASP, 4 runs (100 atoms): 809 to 1,067 s each on 16 vCPUs (AMD EPYC, Intel Xeon).", "r²SCAN+rVV10 elastic constants in VASP, 6 runs (100 atoms): 781 to 2,957 s each on 16 vCPUs (AMD EPYC, Intel Xeon).", "HSE06 levels in VASP, 4 runs (100 atoms): 199 to 260 s each on 16 vCPUs (AMD EPYC).", "r²SCAN optical spectrum in VASP, 4 runs (100 atoms): 699 to 970 s each on 16 vCPUs (AMD EPYC)."]}